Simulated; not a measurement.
{"formula": "BaSi2B2O8", "space_group": "Pnma", "property": "orbital make-up of the electronic states", "method": {"name": "r²SCAN, with Löwdin's projections of the states", "program": "our DFT code", "known_error": "In our tests on 61 crystals, our DFT code and VASP agreed within 0.05 eV on a centre and 1 point on a share nine times in ten, but another choice of orbitals often changes a share by 10 to 60% of itself, and typically moves a centre by 0.1 eV, or by 0.3 for an early metal's d and 0.7 for a metal's p."}, "notes": ["Our DFT code projects the states on free atoms' orbitals, made orthogonal by Löwdin's method, and our own script averages over energy, so counts and shares are approximate.", "A shell's centre is the mean energy of the middle 80% of its filled states, over all its element's atoms, and its marks are the means around their 10% and 90% points. Its count includes its share of the bonds, so a formally empty shell has one too.", "What a shell has below the lowest energy that is counted, as in the 2s bands of N, O and F, is left out, so its count can be short.", "Energies are from the valence-band top, and states are counted down to −12 eV, or −17 for Ba 5p. A shell may have gaps between its marks, so its centre is a mean and needn't be a level. Weight in a distant band can pull a mark far out, and the centre too.", "The shares of the highest filled and the lowest empty state are means over any states that are degenerate with them. Those within 0.3 eV can differ, since a flatter band nearby can outweigh that state.", "The empty d shell of Ba is projected on for the shares, and not for the counts.", "The d shell of Ba is wide enough to take in part of the neighbours' states, so its weight in the filled states can be too high.", "These states are calculated without spin–orbit coupling, which would split Ba 5p.", "The remaining notes are on the crystal's structure and ground state.", "The gap in r²SCAN is typically 20 to 30% too narrow, by our tests."], "caution": "Some of these results are doubtful; see the notes after them.", "structure": {"cell": {"a": 8.162, "b": 8.205, "c": 9.065}, "sites": [["Ba", "4c", 0.1118, 0.25, 0.0825], ["Si", "8d", 0.0739, 0.0668, 0.6891], ["B", "8d", 0.2278, 0.0868, 0.4106], ["O", "4c", 0.2887, 0.25, 0.3782], ["O", "4c", 0.4973, 0.25, 0.8113], ["O", "8d", 0.0692, 0.0649, 0.3387], ["O", "8d", 0.1475, 0.0305, 0.8524], ["O", "8d", 0.2199, 0.0487, 0.5692]], "relaxed_in": "r²SCAN", "starting_structure": "a measured one from the Crystallography Open Database"}, "values": {"filled_shells": {"Ba 5p": {"electrons_per_atom": 5.9, "centre_eV": -10.03, "lower_mark_eV": -10.1, "upper_mark_eV": -8.7}, "Si 3p": {"electrons_per_atom": 0.9, "centre_eV": -4.82, "lower_mark_eV": -7.3, "upper_mark_eV": -1.8}, "B 2p": {"electrons_per_atom": 1.1, "centre_eV": -5.55, "lower_mark_eV": -7.6, "upper_mark_eV": -3.1}, "O 2p": {"electrons_per_atom": 5.1, "centre_eV": -2.86, "lower_mark_eV": -7.1, "upper_mark_eV": -0.6}}, "shares_within_0.3_eV_of_the_valence_band_top_percent": {"O 2p": 97, "Ba 5d": 1, "the rest": 2}, "shares_within_0.3_eV_of_the_conduction_band_bottom_percent": {"Ba 5d": 7, "O 2p": 3, "Si 3p": 2, "B 2p": 1, "the rest": 87}, "shares_of_the_highest_filled_state_percent": {"O 2p": 98, "the rest": 2}, "shares_of_the_lowest_empty_state_percent": {"Ba 5d": 6, "O 2p": 1, "Si 3p": 1, "the rest": 91}}, "ground_state": {"method": "r²SCAN", "program": "our DFT code", "energy_above_hull_meV_per_atom": 0, "magnetic_order": "none"}, "notes_on_the_results": {"notes": ["The highest energy at which Ba 5p holds most of the states is −9.89 eV, and the next band begins 0.35 eV above that.", "The rest of the states lies in shells that aren't named, such as most elements' outer s, or in no orbital, as between the atoms. At the conduction-band bottom it is so large that the named shells are a poor description. Most metals' empty p shells aren't projected on, so their neighbours' counts and shares take in part of that weight."]}, "run_times": {"this_property": ["Our DFT code, r²SCAN single point with density of states, 2 runs (52 atoms, 3×3×3 k-mesh, 294-point k-mesh for the density of states): 74 to 82 s each on 16 vCPUs (AMD EPYC).", "Of these, the runs added for the analysis of the shells (methods run: r²SCAN) used 20 vCPU-minutes.", "Of these, the runs added for the analysis of the band edges (methods run: r²SCAN) used 22 vCPU-minutes.", "A calculation may also rest on runs that weren't added for it."]}}